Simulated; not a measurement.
{"formula": "Mn4CoAl5", "space_group": "P4/mmm", "property": "magnetic ground state among collinear orders", "method": {"name": "r²SCAN", "program": "dft", "known_error": "On metals of V to Ni other than oxides and halides in our tests, it told rightly whether a magnet has a net moment or is an antiferromagnet in 82 of 96, made strong magnets' net moments 14% too large on average, and gave moments to 13 of 22 that have no magnetic order. Its competing phases and elements may have used one too. Put on one zero, their energies agreed within 0.13 meV per atom in nine of ten, but about one magnetic run in fifty ended in another state."}, "notes": ["The moments are spins alone, and a site's is that within a sphere whose radius is about 0.4 of its atom's shortest bond.", "A label such as Mn1 counts that element's sites, in the structure's order.", "r²SCAN puts the magnetic metals Cr, Fe and Co too low in energy beside many of their compounds, so one that has been made can seem unstable, most of all where that element is among its competing phases.", "r²SCAN can give a metal moments that are too large, or that the real one lacks, and can choose the wrong order.", "r²SCAN's large moments on Mn made several metals' volumes over 5% too large in our tests."], "caution": "Some of these results are doubtful; see the notes after them.", "structure": {"cell": {"a": 2.798, "c": 17.055}, "sites": [["Mn", "2g", 0, 0, 0.1869], ["Mn", "2g", 0, 0, 0.3954], ["Co", "1a", 0, 0, 0], ["Al", "1d", 0.5, 0.5, 0.5], ["Al", "2h", 0.5, 0.5, 0.0834], ["Al", "2h", 0.5, 0.5, 0.2905]], "relaxed_in": "r²SCAN", "starting_structure": "a calculated one from the Alexandria database"}, "values": {"magnetic_order": "antiferromagnetic", "kind_of_order_is_decided_in_this_method": true, "net_moment_μB_per_formula_unit": 0.0, "site_moments_μB": {"Mn1": [3.08, -3.08], "Mn2": [3.2, -3.2], "Co": [0.48, -0.48], "Al2": [0.04, -0.04]}, "list_of_orders": [{"order": "the ground state's order (spins opposed in none of the Mn1–Mn1 pairs at 2.75 Å, all of the Mn2–Mn2 pairs at 3.59 Å, all of the Mn1–Mn2 pairs at 3.59 Å and none of the Mn1–Mn1 pairs at 6.44 Å)", "energy_meV_per_magnetic_atom": -26}, {"order": "spins opposed in none of the Mn1–Mn1 pairs at 2.75 Å, all of the Mn2–Mn2 pairs at 3.59 Å, half of the Mn1–Mn2 pairs at 3.59 Å and none of the Mn1–Mn1 pairs at 6.44 Å", "energy_meV_per_magnetic_atom": -22}, {"order": "spins opposed in none of the Mn1–Mn1 pairs at 2.75 Å, all of the Mn2–Mn2 pairs at 3.59 Å, all of the Mn1–Mn2 pairs at 3.59 Å and all of the Mn1–Mn1 pairs at 6.44 Å", "energy_meV_per_magnetic_atom": -14.5}, {"order": "parallel spins on Mn1 and Mn2 with Co opposed", "energy_meV_per_magnetic_atom": 0}, {"order": "spins opposed in all of the Mn1–Mn1 pairs at 2.75 Å, none of the Mn2–Mn2 pairs at 3.59 Å, none of the Mn1–Mn2 pairs at 3.59 Å and none of the Mn1–Mn1 pairs at 6.44 Å", "energy_meV_per_magnetic_atom": 54}]}, "ground_state": {"method": "r²SCAN", "program": "dft", "energy_above_hull_meV_per_atom": 9}, "notes_on_the_results": {"notes": ["By their coarse meshes of k-points, the list's energies can be several meV off.", "Spins are parallel out to 2.80 Å, and opposed in all of the Mn1–Mn2 pairs at 3.56 Å and in all of the Mn2–Mn2 pairs at 3.57 Å.", "This is the lowest state found from 27 collinear starts. The list's distances and energies, per Mn, are from rougher runs with fewer k-points, on the structure relaxed from parallel spins. With the two compared states relaxed and with the full k-points, this state lies 37 meV per Mn below the state whose large Mn spins are parallel. The list leaves out further states, from −14.4 up."]}}